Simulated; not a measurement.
{"formula": "NiCoVS4", "space_group": "Imma", "property": "magnetic moments under pressure", "method": {"name": "r²SCAN, from cells of slightly less and more volume with the shape and atoms relaxed, at 0 K", "program": "dft", "known_error": "In our tests of r²SCAN on three strongly magnetic metals, the net moment's fall with pressure was within 12% of the measured one in two of them, but three times too small in YFe₂, and in 29 crystals whose d ln m/d ln V was 1 or more, another meta-GGA found no magnetic order in half, and typically differed by a factor of two in the rest."}, "notes": ["The remaining notes are on the crystal's structure and ground state.", "Without a U, r²SCAN can turn an insulating sulfide or selenide with moments into a metal, as r²SCAN did GaV₄S₈ in our tests, though most such metals had no gap in HSE06 either.", "r²SCAN can give a metal moments that are too large, or that the real one lacks, and can choose the wrong order."], "caution": "Some of these results are doubtful; see the notes after them.", "values": {"log_moment_slope_with_log_volume": null, "hydrostatic_bulk_modulus_GPa": null}, "structure": {"cell": {"a": 6.6, "b": 6.871, "c": 9.534}, "sites": [["Ni", "4e", 0, 0.25, 0.6264], ["Co", "4a", 0, 0, 0], ["V", "4c", 0.25, 0.25, 0.25], ["S", "8h", 0, 0.0049, 0.2407], ["S", "8i", 0.2312, 0.25, 0.0011]], "relaxed_in": "r²SCAN", "starting_structure": "a calculated one from the Alexandria database"}, "ground_state": {"method": "r²SCAN", "program": "dft", "energy_above_hull_meV_per_atom": 65, "magnetic_order": "ferrimagnetic"}, "notes_on_the_results": {"notes": ["Under pressure the cell's shape doesn't follow smoothly, so the numbers that follow may be far off, and don't count as results. With 2% less and more volume (steps of 0.02 in ln V), and the shape and atoms relaxed, in the same magnetic order, the pressure changes by +2.37 and −0.54 GPa, which is a bulk modulus of 72.6 GPa. Each 1% of volume changes a by 0.41%, b by 0.31% and c by 0.28%. The integral of the spin density's size, which is 0.42 μB per atom, changes by −5.63% when squeezed and by +18.47% when stretched. Those make no single slope, as where the spin state changes. The squeezed side alone gives a d ln m/d ln V of 2.82 and the stretched side 9.23, and neither counts as a result.", "Its elastic constants didn't settle whether the structure is mechanically stable, and these results are for it with its symmetry kept."]}, "run_times": {"this_property": ["r²SCAN relaxation in a fixed cell, 8 runs (14 atoms, 432 k-points, spin-polarised): from 44 s (2 steps) to 2.2 min (5 steps) on 16 vCPUs (Intel Xeon), summing to 9.0 min."]}}